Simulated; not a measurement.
{"formula": "CuMg2F6", "space_group": "P4_2/mnm", "property": "effective masses", "method": {"name": "r²SCAN without spin–orbit coupling or phonons, as the bare bands' conductivity masses, averaged over each edge's carriers at 300 K", "program": "The DFT code and BoltzTraP2 26.3.1", "known_error": "We have no test on magnets or on bands as narrow as its electrons' and holes', whose masses depend strongly on the functional, and whose real carriers often hop as small polarons."}, "notes": ["A carrier's mass is the harmonic mean over directions.", "The distance to the next band is the least at one k-point, among the states within 0.1 eV of the edge.", "The masses are averaged over magnetic domains.", "Spin–orbit coupling splits a degenerate valence top, and can make the holes' density-of-states mass lighter.", "The moments are held in their order, which a real crystal may have lost at 300 K. Another order, even of nearly the same energy, can halve or double a heavy mass.", "Values are capped at 50 mₑ. A heavier mass is only rough, and the interpolation's noise can make it far too light.", "The remaining notes are on the crystal's structure and ground state.", "r²SCAN can choose the wrong magnetic order, or give one to a crystal that really has none."], "caution": "Some of these results are doubtful; see the notes after them.", "values": {"electron_mass_mₑ": "over 50", "electron_masses_by_direction_mₑ": {"in the ab plane": "over 50", "along c": "over 50"}, "electron_density_of_states_mass_mₑ": 41, "effective_density_of_conduction_states_at_300_K_per_cm3": 6.6e+21, "distance_to_the_next_conduction_band_of_its_spin_eV": 0.0, "hole_mass_mₑ": "over 50", "hole_masses_by_direction_mₑ": {"in the ab plane": "over 50", "along c": "over 50"}, "hole_density_of_states_mass_mₑ": 43, "effective_density_of_valence_states_at_300_K_per_cm3": 7.1e+21, "distance_to_the_next_valence_band_of_its_spin_eV": 0.0}, "structure": {"cell": {"a": 4.581, "c": 9.387}, "sites": [["Cu", "2a", 0, 0, 0], ["Mg", "4e", 0, 0, 0.3317], ["F", "4f", 0.2982, 0.2982, 0], ["F", "8j", 0.2996, 0.2996, 0.3282]], "relaxed_in": "r²SCAN", "starting_structure": "a calculated one from the Alexandria database"}, "ground_state": {"method": "r²SCAN", "program": "dft", "energy_above_hull_meV_per_atom": 25, "magnetic_order": "antiferromagnetic"}, "notes_on_the_results": {"notes": ["Electrons: 480 mₑ in the ab plane and 520 along c, with a harmonic mean of 490. Their density-of-states mass, with all bands and valleys, is 40.9 mₑ. Two bands of one spin meet at the edge.", "Holes: 890 mₑ in the ab plane and 300 along c, with a harmonic mean of 540. Their density-of-states mass, with all bands and valleys, is 43.3 mₑ. Two bands of one spin meet at the edge.", "The gap of these bands, 1.11 eV, is well under HSE06's, 4.51, but HSE06 can overstate the gaps of such compounds, so either may be the nearer.", "The magnetic cell is twice as large as the crystal's primitive cell. That folds the bands, so the next band can be the same one, brought from another wavevector.", "The remaining notes are on the crystal's structure and ground state.", "Learned potentials relaxed some other structures of this formula and put them higher, and DFT didn't calculate them, so one may still be lower.", "Without a U, the gap in r²SCAN of a compound with moments on an open d shell can be several times too narrow."]}, "run_times": {"this_property": ["r²SCAN single point with band energies, 5 runs (36 atoms, 96 k-points, spin-polarised): from 39 s (bands at 1 k-point) to 4.7 min (bands at 320 k-points) on 16 vCPUs (AMD EPYC), summing to 10 min.", "BoltzTraP2, band interpolation and Boltzmann transport (36 atoms, 8 bands, 39 irreducible k-points): 3 s on 4 vCPUs (AMD EPYC).", "Together these used 2.8 vCPU-hours."]}}